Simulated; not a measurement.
{"material": "amorphous Ta₀.₇Si₀.₃O₂.₃₅ on monolayer MoS₂", "family": "amorphous insulators on monolayer channels", "design": {"channel": "MoS2", "host": "Ta", "guest": "Si", "share": 0.3, "nitrogen": 0}, "what": "one periodic stack of amorphous Ta₀.₇Si₀.₃O₂.₃₅ and monolayer MoS₂, with two interfaces", "formula": "Mo12Ta24H8O84S24Si10", "method": "A stack is periodic, with one perfect trigonal prismatic sheet of 12 formula units between the two faces of a film of the insulator. The film was melted and quenched alone by the learned potential PET-MAD, with every mass set to 25 u, and four hydrogens on each face, which extra anions balance (two H₂O in an oxide). Restraints kept it within 21 Å, the anions apart, and each hydrogen on an anion near its face. That potential, with D3's dispersion, laid the sheet on the film and set the stack's height. Then r²SCAN+rVV10 relaxed its atoms for up to about eight steps at Γ, and r²SCAN at one other k-point lined up the sheet and the film's middle by the potentials at their atoms. The insulator's edges are medians over 6 cells of the glass alone, which PET-MAD quenched and r²SCAN relaxed. They are from PBE0 with 1/ε∞ of exact exchange, in one snapshot of PET-MAD's zero-point and 300 K vibrations. The sheet is cut from the 2H crystal, as r²SCAN+rVV10 relaxes that. Its edges are the free sheet's in HSE06, each moved as spin–orbit coupling moves r²SCAN's. The code is our DFT code, but for the crystal, the spin–orbit shifts and the glass's ε∞, which are VASP's.", "check_against_measurements": {"summary": "This method failed its check, against 20 barriers for holes by photoemission on MoS₂ and WS₂ of one or more layers. A change of insulator was 1.31 eV off (root mean square), where 0.5 was allowed and predicting no change gives 1.28. The values were 1.0 eV off, and the worst, one each of TiO₂ and ZnO, 2.5 eV. Three changes of channel on silica were 0.95 eV off, against 0.57. Six conduction edges by internal photoemission were from 0.4 eV too low to 1.4 eV too high. These figures are from before hydrogen was tethered to the anions in the melt. The channel's gap, which the barrier for electrons subtracts, is unchecked, as are the density, the permittivity and the bonds.", "properties": {}}, "caveats": ["The barriers rest on the dipoles of the film's faces, which the potential and the assumed amount of hydrogen set, and the standard errors leave that out. The potential feels no long-range field, and nothing keeps a film unpolarised. So a stack's barriers are for the film's middle, between faces whose own can differ by 2 eV. An insulator that is grown on a sheet may meet it quite differently, and its screening of the sheet's gap isn't included.", "A stack has a gap if r²SCAN gives it over 0.3 eV at its one k-point. The others are averaged in, and the mean is unsound if they are the majority.", "By our own rule, a cell is partly crystallised if its cations' strongest Bragg peak is over half a perfect crystal's. Glassy ones have 0.15 to 0.4 of it, and some lie between.", "The hybrid's gaps of these glasses can miss those of real films by about 2 eV either way. Silica's is 9.9 eV against a measured 8.9 (Afanas'ev and Stesmans, 2000).", "The quick quench leaves defects in some films, such as molecules of water, or silicon with under four anions."], "this_stack": {"electron_barrier_ev": 0.953, "hole_barrier_ev": 3.147, "r2scan_gap_at_one_k_point_ev": 1.957}, "mean_of_all_stacks": {"electron_barrier_ev": 1.301, "hole_barrier_ev": 2.797, "percent_with_a_gap": 100.0}, "partly_crystallised": false, "strongest_bragg_peak_of_the_cations": 0.276, "closest_pair_across_without_hydrogen": {"atoms": "S–O", "angstrom": 2.97}, "hydrogens_on_no_anion": 0, "oxygens_with_two_or_more_hydrogens": 0, "silicons_with_under_four_anions": 0, "quench_ps": 13.8, "structure_from_learned_potential": {"lattice_angstrom": [[11.0, 0.0, 0.0], [-5.5, 9.526, 0.0], [0.0, 0.0, 26.356]], "sites_fractional": [["Mo", 0.1819, 0.6715, 0.0579], ["S", 0.8487, 0.3374, 0.9986], ["S", 0.8503, 0.3391, 0.1162], ["Mo", 0.3485, 0.0053, 0.0578], ["S", 0.0163, 0.6721, 0.9985], ["S", 0.015, 0.6717, 0.1166], ["Mo", 0.1824, 0.1717, 0.0578], ["S", 0.8502, 0.839, 0.9989], ["S", 0.8492, 0.8369, 0.1169], ["Mo", 0.3491, 0.5051, 0.0577], ["S", 0.0156, 0.1707, 0.9989], ["S", 0.017, 0.1727, 0.117], ["Mo", 0.5156, 0.8377, 0.0584], ["S", 0.1832, 0.5057, 0.9989], ["S", 0.1825, 0.5052, 0.1168], ["Mo", 0.5152, 0.3394, 0.0577], ["S", 0.1822, 0.0052, 0.9988], ["S", 0.1819, 0.0052, 0.1167], ["Mo", 0.6825, 0.6725, 0.0573], ["S", 0.3483, 0.3384, 0.9987], ["S", 0.3487, 0.3389, 0.1166], ["Mo", 0.8505, 0.0045, 0.0586], ["S", 0.5154, 0.6724, 0.9987], ["S", 0.5158, 0.671, 0.1167], ["Mo", 0.6826, 0.1722, 0.0582], ["S", 0.3496, 0.8387, 0.9991], ["S", 0.3484, 0.8387, 0.117], ["Mo", 0.8492, 0.5053, 0.0574], ["S", 0.5158, 0.1728, 0.9993], ["S", 0.5152, 0.1727, 0.1167], ["Mo", 0.0157, 0.838, 0.0577], ["S", 0.6822, 0.5055, 0.9984], ["S", 0.6825, 0.5073, 0.1159], ["Mo", 0.0163, 0.3382, 0.0576], ["S", 0.6839, 0.0048, 0.0008], ["S", 0.6828, 0.0055, 0.1175], ["Si", 0.1912, 0.7049, 0.6087], ["O", 0.173, 0.3917, 0.674], ["O", 0.7205, 0.7507, 0.5493], ["Ta", 0.842, 0.1905, 0.7289], ["Ta", 0.5643, 0.3727, 0.6354], ["O", 0.8145, 0.2564, 0.2697], ["O", 0.3647, 0.4783, 0.4209], ["O", 0.9212, 0.0498, 0.2868], ["O", 0.8319, 0.9227, 0.4726], ["O", 0.6653, 0.2822, 0.8335], ["O", 0.8145, 0.2376, 0.367], ["Ta", 0.9333, 0.731, 0.7967], ["O", 0.6663, 0.4173, 0.6965], ["O", 0.4258, 0.9641, 0.6919], ["O", 0.4774, 0.9617, 0.8046], ["Si", 0.8092, 0.8858, 0.2971], ["O", 0.0573, 0.0182, 0.8224], ["O", 0.9817, 0.11, 0.7021], ["O", 0.7321, 0.9995, 0.6795], ["O", 0.5923, 0.3854, 0.4847], ["O", 0.0548, 0.3495, 0.5856], ["Ta", 0.223, 0.9007, 0.7142], ["O", 0.7402, 0.6289, 0.4667], ["O", 0.5574, 0.202, 0.6263], ["O", 0.0129, 0.6939, 0.3456], ["Ta", 0.1123, 0.98, 0.6028], ["O", 0.803, 0.4957, 0.2941], ["O", 0.7914, 0.0346, 0.7821], ["O", 0.6751, 0.8342, 0.2596], ["O", 0.9884, 0.3133, 0.773], ["O", 0.1416, 0.1628, 0.6118], ["Si", 0.8498, 0.9032, 0.5333], ["O", 0.7484, 0.6147, 0.3707], ["Si", 0.8591, 0.6437, 0.322], ["O", 0.5804, 0.0477, 0.9049], ["Si", 0.4379, 0.6147, 0.4575], ["O", 0.5212, 0.7484, 0.7105], ["Ta", 0.6322, 0.7195, 0.7618], ["Ta", 0.9148, 0.3008, 0.4279], ["O", 0.0305, 0.7839, 0.7341], ["Si", 0.0826, 0.8009, 0.3934], ["Ta", 0.917, 0.2321, 0.5368], ["Ta", 0.2009, 0.2361, 0.6801], ["O", 0.1637, 0.8298, 0.6311], ["Ta", 0.9345, 0.2209, 0.3145], ["O", 0.229, 0.9338, 0.3771], ["O", 0.0828, 0.5644, 0.6393], ["O", 0.4, 0.1101, 0.4483], ["O", 0.2586, 0.7568, 0.7474], ["O", 0.7761, 0.2403, 0.5761], ["Ta", 0.1365, 0.5987, 0.4811], ["O", 0.5958, 0.5405, 0.7651], ["O", 0.2472, 0.2072, 0.3796], ["Ta", 0.5095, 0.8773, 0.6619], ["O", 0.1208, 0.4604, 0.4272], ["O", 0.6973, 0.5345, 0.5983], ["O", 0.7949, 0.8216, 0.7191], ["Ta", 0.8816, 0.0096, 0.837], ["O", 0.545, 0.3175, 0.3827], ["O", 0.9822, 0.4983, 0.2251], ["O", 0.2202, 0.234, 0.7517], ["O", 0.9658, 0.1886, 0.8619], ["O", 0.8405, 0.4368, 0.4214], ["O", 0.8605, 0.7703, 0.29], ["O", 0.7521, 0.9265, 0.8929], ["Ta", 0.1174, 0.3708, 0.8297], ["O", 0.7976, 0.7892, 0.8154], ["O", 0.2606, 0.0054, 0.7711], ["O", 0.4376, 0.1124, 0.3161], ["O", 0.909, 0.3104, 0.6719], ["O", 0.0176, 0.2183, 0.387], ["O", 0.4595, 0.2634, 0.7832], ["O", 0.3978, 0.3455, 0.6652], ["O", 0.769, 0.8812, 0.3574], ["O", 0.2557, 0.5427, 0.8017], ["O", 0.2041, 0.0449, 0.6769], ["O", 0.8605, 0.0445, 0.5572], ["Ta", 0.65, 0.3756, 0.7681], ["O", 0.0895, 0.3706, 0.2959], ["O", 0.9739, 0.4327, 0.5028], ["O", 0.7065, 0.3691, 0.2081], ["Ta", 0.2607, 0.1606, 0.8113], ["O", 0.3486, 0.7399, 0.6268], ["Ta", 0.3654, 0.1324, 0.3801], ["O", 0.0469, 0.7569, 0.8477], ["Ta", 0.6278, 0.5512, 0.5319], ["O", 0.9973, 0.9065, 0.5435], ["O", 0.4732, 0.3542, 0.5641], ["O", 0.0461, 0.2474, 0.4813], ["Si", 0.0548, 0.4064, 0.6418], ["O", 0.2649, 0.7498, 0.8644], ["O", 0.5772, 0.9811, 0.6003], ["Si", 0.6109, 0.1347, 0.5817], ["O", 0.3557, 0.1142, 0.8667], ["O", 0.5272, 0.7458, 0.814], ["Ta", 0.7774, 0.798, 0.4187], ["O", 0.2728, 0.0591, 0.5584], ["Ta", 0.1934, 0.3049, 0.4292], ["O", 0.7044, 0.2342, 0.7431], ["O", 0.1691, 0.6839, 0.5482], ["O", 0.0829, 0.4621, 0.883], ["O", 0.533, 0.1336, 0.531], ["O", 0.4707, 0.562, 0.5117], ["O", 0.9711, 0.8471, 0.4103], ["Ta", 0.5175, 0.106, 0.8495], ["O", 0.8242, 0.5364, 0.7915], ["Ta", 0.4021, 0.1954, 0.5131], ["O", 0.099, 0.7147, 0.4412], ["O", 0.7897, 0.179, 0.4759], ["O", 0.2763, 0.2472, 0.4804], ["Si", 0.8279, 0.4022, 0.2504], ["O", 0.579, 0.7267, 0.4297], ["Ta", 0.6877, 0.4563, 0.4205], ["Si", 0.8598, 0.956, 0.6812], ["O", 0.3333, 0.6713, 0.4726], ["O", 0.2405, 0.3014, 0.8477], ["Ta", 0.3539, 0.7484, 0.8043], ["O", 0.9257, 0.9111, 0.6359], ["H", 0.6591, 0.9071, 0.2472], ["H", 0.3961, 0.0225, 0.2997], ["H", 0.0515, 0.4809, 0.2414], ["H", 0.6241, 0.3669, 0.2213], ["H", 0.1393, 0.564, 0.886], ["H", 0.64, 0.0049, 0.9048], ["H", 0.6888, 0.8264, 0.8927], ["H", 0.1775, 0.7619, 0.8617]]}, "structure_after_r2scan": {"lattice_angstrom": [[11.0, 0.0, 0.0], [-5.5, 9.526, 0.0], [0.0, 0.0, 26.356]], "sites_fractional": [["Mo", 0.219, 0.7251, 0.0546], ["S", 0.8854, 0.3918, 0.9948], ["S", 0.887, 0.3921, 0.113], ["Mo", 0.3854, 0.0586, 0.0538], ["S", 0.0529, 0.7251, 0.995], ["S", 0.0523, 0.7249, 0.1137], ["Mo", 0.2193, 0.2254, 0.0542], ["S", 0.8874, 0.8929, 0.9951], ["S", 0.8861, 0.8916, 0.1137], ["Mo", 0.3859, 0.5588, 0.0543], ["S", 0.0527, 0.2251, 0.9948], ["S", 0.0535, 0.2263, 0.1137], ["Mo", 0.5526, 0.8925, 0.0544], ["S", 0.2196, 0.5593, 0.9951], ["S", 0.2189, 0.5581, 0.1136], ["Mo", 0.5524, 0.3926, 0.0542], ["S", 0.2185, 0.0584, 0.9948], ["S", 0.2195, 0.0588, 0.1134], ["Mo", 0.7197, 0.7259, 0.054], ["S", 0.3857, 0.3922, 0.9948], ["S", 0.3858, 0.3922, 0.1135], ["Mo", 0.887, 0.0591, 0.0547], ["S", 0.5524, 0.7257, 0.995], ["S", 0.553, 0.7256, 0.1134], ["Mo", 0.7192, 0.2262, 0.0545], ["S", 0.3849, 0.8909, 0.9952], ["S", 0.3858, 0.8926, 0.1136], ["Mo", 0.886, 0.5586, 0.0542], ["S", 0.5526, 0.2265, 0.995], ["S", 0.5508, 0.2246, 0.113], ["Mo", 0.0528, 0.8917, 0.0544], ["S", 0.7196, 0.559, 0.9948], ["S", 0.7194, 0.5596, 0.1133], ["Mo", 0.0526, 0.3919, 0.0539], ["S", 0.7214, 0.0602, 0.9964], ["S", 0.7195, 0.0593, 0.114], ["Si", 0.181, 0.6868, 0.6094], ["O", 0.1632, 0.3741, 0.6748], ["O", 0.7048, 0.7326, 0.551], ["Ta", 0.8295, 0.1723, 0.7299], ["Ta", 0.5573, 0.356, 0.6363], ["O", 0.8113, 0.2539, 0.2701], ["O", 0.3521, 0.4605, 0.4216], ["O", 0.91, 0.0373, 0.2871], ["O", 0.8192, 0.9057, 0.4745], ["O", 0.6683, 0.2794, 0.8337], ["O", 0.8011, 0.2182, 0.3679], ["Ta", 0.9228, 0.7298, 0.7939], ["O", 0.6553, 0.4001, 0.6979], ["O", 0.4199, 0.9435, 0.6927], ["O", 0.4607, 0.9489, 0.8073], ["Si", 0.7972, 0.8742, 0.2987], ["O", 0.0355, 0.9957, 0.8197], ["O", 0.9757, 0.0928, 0.705], ["O", 0.7257, 0.9805, 0.6822], ["O", 0.5854, 0.3685, 0.4856], ["O", 0.0455, 0.3338, 0.5863], ["Ta", 0.2149, 0.8845, 0.7142], ["O", 0.7301, 0.6128, 0.468], ["O", 0.5487, 0.1841, 0.6276], ["O", 0.0019, 0.6806, 0.3469], ["Ta", 0.1014, 0.9624, 0.6036], ["O", 0.7913, 0.4854, 0.2951], ["O", 0.7746, 0.0173, 0.7836], ["O", 0.6555, 0.8211, 0.2657], ["O", 0.9744, 0.2955, 0.7742], ["O", 0.1269, 0.1433, 0.6127], ["Si", 0.8357, 0.8843, 0.5351], ["O", 0.7389, 0.604, 0.3722], ["Si", 0.8489, 0.6334, 0.3229], ["O", 0.566, 0.0515, 0.9032], ["Si", 0.4261, 0.5958, 0.4588], ["O", 0.5176, 0.7271, 0.7088], ["Ta", 0.6166, 0.6986, 0.7643], ["Ta", 0.9024, 0.2823, 0.4287], ["O", 0.023, 0.7701, 0.731], ["Si", 0.0722, 0.7867, 0.3947], ["Ta", 0.9082, 0.2147, 0.5377], ["Ta", 0.1934, 0.2197, 0.6808], ["O", 0.1569, 0.8139, 0.6315], ["Ta", 0.9228, 0.2084, 0.3147], ["O", 0.2182, 0.9194, 0.3785], ["O", 0.0733, 0.5475, 0.6408], ["O", 0.3942, 0.0953, 0.4484], ["O", 0.2484, 0.7412, 0.7492], ["O", 0.7657, 0.2245, 0.5756], ["Ta", 0.1245, 0.5808, 0.4817], ["O", 0.5731, 0.5168, 0.7679], ["O", 0.237, 0.1906, 0.3795], ["Ta", 0.5016, 0.8565, 0.6617], ["O", 0.1089, 0.4414, 0.4283], ["O", 0.6892, 0.5155, 0.5983], ["O", 0.7921, 0.8054, 0.7254], ["Ta", 0.8595, 0.9895, 0.8392], ["O", 0.5343, 0.3062, 0.384], ["O", 0.989, 0.5041, 0.2316], ["O", 0.2226, 0.2203, 0.7515], ["O", 0.9492, 0.169, 0.863], ["O", 0.8317, 0.4212, 0.4217], ["O", 0.8528, 0.7618, 0.2915], ["O", 0.7259, 0.9141, 0.8937], ["Ta", 0.0998, 0.3548, 0.8321], ["O", 0.7759, 0.7699, 0.8191], ["O", 0.2467, 0.9889, 0.7708], ["O", 0.432, 0.0967, 0.3177], ["O", 0.8984, 0.2909, 0.6723], ["O", 0.0039, 0.1987, 0.3885], ["O", 0.4518, 0.2368, 0.7881], ["O", 0.3884, 0.3297, 0.6638], ["O", 0.759, 0.8684, 0.3591], ["O", 0.238, 0.5283, 0.8055], ["O", 0.1995, 0.0307, 0.6763], ["O", 0.8491, 0.0271, 0.5592], ["Ta", 0.6417, 0.3632, 0.7703], ["O", 0.0819, 0.3587, 0.301], ["O", 0.9619, 0.4137, 0.5034], ["O", 0.7212, 0.3774, 0.2049], ["Ta", 0.24, 0.1378, 0.8131], ["O", 0.3391, 0.7219, 0.6265], ["Ta", 0.3572, 0.1171, 0.3804], ["O", 0.0351, 0.7465, 0.8438], ["Ta", 0.6167, 0.5324, 0.5324], ["O", 0.9823, 0.8853, 0.5455], ["O", 0.464, 0.3355, 0.5644], ["O", 0.0376, 0.2297, 0.483], ["Si", 0.0447, 0.3889, 0.6428], ["O", 0.2482, 0.7336, 0.8682], ["O", 0.5725, 0.965, 0.6017], ["Si", 0.6013, 0.1169, 0.5826], ["O", 0.3359, 0.0979, 0.8678], ["O", 0.5094, 0.7293, 0.8136], ["Ta", 0.7666, 0.783, 0.4199], ["O", 0.258, 0.0408, 0.5575], ["Ta", 0.1819, 0.2866, 0.4294], ["O", 0.6939, 0.2187, 0.7438], ["O", 0.1557, 0.6647, 0.5491], ["O", 0.0644, 0.4431, 0.8859], ["O", 0.5182, 0.1102, 0.5325], ["O", 0.4582, 0.5404, 0.5124], ["O", 0.9607, 0.8319, 0.4129], ["Ta", 0.5045, 0.1052, 0.8467], ["O", 0.8125, 0.5344, 0.7886], ["Ta", 0.3929, 0.1783, 0.5134], ["O", 0.0906, 0.6994, 0.4417], ["O", 0.7798, 0.1594, 0.4766], ["O", 0.268, 0.2307, 0.4804], ["Si", 0.8294, 0.4023, 0.251], ["O", 0.5675, 0.7087, 0.4313], ["Ta", 0.6795, 0.4425, 0.4209], ["Si", 0.8535, 0.9372, 0.6853], ["O", 0.3207, 0.6512, 0.4745], ["O", 0.2207, 0.281, 0.8476], ["Ta", 0.3379, 0.735, 0.8077], ["O", 0.9156, 0.8903, 0.6391], ["H", 0.6602, 0.8674, 0.2343], ["H", 0.4049, 0.0097, 0.3006], ["H", 0.056, 0.4843, 0.2483], ["H", 0.6321, 0.3666, 0.2143], ["H", 0.1221, 0.5449, 0.8899], ["H", 0.6203, 0.0038, 0.9075], ["H", 0.6691, 0.8149, 0.9006], ["H", 0.1629, 0.747, 0.8642]]}, "definitions": "The barrier for holes is the channel's valence edge less the insulator's, and that for electrons is the insulator's conduction edge less the channel's. By our own rule, the glass's valence edge passes over one filled level for every 20 anions, which in oxides usually puts it 0.2 to 0.7 eV under the highest, and with nitrogen can put it further. Its conduction edge passes over up to as many empty levels that are spread over fewer than ten atoms.", "run_times": ["r²SCAN and HSE06 on the channel in our DFT code, 2 runs (3 to 12 atoms): 8 to 30 s each on 16 vCPUs (AMD EPYC, Intel Xeon).", "melt, quench and vibrations of the glass with PET-MAD, 6 runs (104 atoms): 1,249 to 1,874 s each on 4 vCPUs (AMD EPYC, Intel Xeon).", "r²SCAN relaxation of the glass in our DFT code, 6 runs (104 atoms): 142 to 403 s each on 16 vCPUs (AMD EPYC, Intel Xeon).", "levels of the glass in our DFT code, once with HSE06 and twice with dielectric-dependent PBE0, 6 runs (104 atoms): 232 to 567 s each on 16 vCPUs (AMD EPYC, Intel Xeon).", "melt and quench of the film with PET-MAD, 16 runs (126 atoms): 1,244 to 2,056 s each on 4 vCPUs (AMD EPYC, Intel Xeon).", "relaxation of the sheet on the film with PET-MAD and D3, 16 runs (162 atoms): 260 to 736 s each on 4 vCPUs (AMD EPYC, Intel Xeon).", "r²SCAN+rVV10 relaxation of the stack in our DFT code, 16 runs (162 atoms): 72 to 241 s each on 16 vCPUs (AMD EPYC, Intel Xeon)."]}